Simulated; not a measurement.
{"formula": "CaSi2", "space_group": "R-3m", "property": "Seebeck coefficient against doping and temperature", "of": {"carriers": "holes"}, "method": {"name": "Boltzmann equation at a constant relaxation time, on HSE06's bands with spin–orbit coupling, as our own script fitted them to its levels and r²SCAN's", "program": "The DFT code and BoltzTraP2 26.3.1", "known_error": "In our tests on five undoped semimetals at 300 K, it had the wrong sign in two, and missed the measured coefficients by 8 to 79 μV/K, while it gave another, Fe₂VAl, a false gap of about 1 eV. In later tests with the DFT code on ScAs and WSi₂, whose bands overlap by over 1 eV, it had the right signs, and missed their small coefficients by up to 7 μV/K. Our only test on a doped crystal whose bands overlap by over 0.1 eV in r²SCAN was Cu₃SbSe₄, which is really a semiconductor, and there it missed measured coefficients by up to 370 μV/K. Our checks add no k-points between the lines that a note describes, so a value can occasionally be off by several times what they show, above all where many bands cross near an edge, as in a supercell."}, "notes": ["Each mass is that of one parabolic band with as many holes and the same conductivity or Seebeck coefficient. Those are of the holes alone, and count the undoped crystal's own among them.", "The values without an axis are for grains of all orientations side by side.", "While one sign of carrier conducts, the coefficient depends on how the relaxation time changes with energy, and not on its length. The second set of values has scattering in proportion to the density of states, which in doped crystals missed measurements by more, nearly always falling short, and sometimes had the wrong sign. Among undoped semimetals it had the measured sign in CoSi, NbP, NbAs, TaAs and ScAs, but on r²SCAN's bands not in Fe₂VAl.", "Doping only moves the Fermi level in the static crystal's bands, which is crude at 10²¹ per cm³. Phonon drag and polarons are left out, and whether the crystal can be so doped or so heated isn't calculated."], "caution": "Some of these results are doubtful; see the notes after them.", "values": {"net_doping_per_cm3": [1e+18, 1e+19, 1e+20, 1e+21], "seebeck_coefficient_microvolt_per_K": {"300 K": [-11, -11, -11, -13], "600 K": [-21, -21, -21, -19], "900 K": [-28, -28, -29, -21]}, "seebeck_coefficient_with_scattering_by_density_of_states_microvolt_per_K": {"300 K": [-9, -9, -10, 9], "600 K": [-14, -14, -14, 19], "900 K": [-12, -12, -10, 21]}, "seebeck_coefficient_by_axis_microvolt_per_K": {"a": {"300 K": [-17, -17, -18, -26], "600 K": [-33, -33, -35, -40], "900 K": [-46, -47, -48, -47]}, "c": {"300 K": [8, 8, 8, 5], "600 K": [16, 16, 16, 12], "900 K": [23, 23, 23, 19]}}, "conductivity_over_relaxation_time_1e18_per_ohm_m_s": {"300 K": [140, 140, 140, 100], "600 K": [140, 140, 140, 100], "900 K": [140, 140, 140, 110]}, "conductivity_over_relaxation_time_by_axis_1e18_per_ohm_m_s": {"a": {"300 K": [160, 160, 150, 90], "600 K": [150, 150, 150, 93], "900 K": [150, 150, 150, 97]}, "c": {"300 K": [110, 110, 110, 130], "600 K": [110, 110, 110, 130], "900 K": [110, 110, 110, 130]}}, "undoped_seebeck_coefficient_microvolt_per_K": {"300 K": -11, "600 K": -21, "900 K": -28}, "undoped_seebeck_coefficient_with_scattering_by_density_of_states_microvolt_per_K": {"300 K": -9, "600 K": -14, "900 K": -12}, "undoped_seebeck_coefficient_by_axis_microvolt_per_K": {"a": {"300 K": -17, "600 K": -33, "900 K": -46}, "c": {"300 K": 8, "600 K": 16, "900 K": 23}}, "undoped_conductivity_over_relaxation_time_1e18_per_ohm_m_s": {"300 K": 140, "600 K": 140, "900 K": 140}, "undoped_conductivity_over_relaxation_time_by_axis_1e18_per_ohm_m_s": {"a": {"300 K": 160, "600 K": 160, "900 K": 150}, "c": {"300 K": 110, "600 K": 110, "900 K": 110}}, "undoped_carriers_of_each_sign_per_cm3": {"300 K": 8.9e+20, "600 K": 9e+20, "900 K": 9.2e+20}, "fermi_level_below_the_valence_band_top_eV": {"300 K": [1.18, 1.18, 1.19, 1.35], "600 K": [1.18, 1.18, 1.19, 1.36], "900 K": [1.18, 1.18, 1.2, 1.37]}, "conductivity_mass_in_electron_masses": {"300 K": [0.39, 0.39, 0.39, 0.44], "600 K": [0.39, 0.39, 0.4, 0.44], "900 K": [0.4, 0.4, 0.4, 0.45]}, "seebeck_mass_in_electron_masses": {"300 K": [0.3, 0.3, 0.3, null], "600 K": [0.3, 0.3, 0.3, 0.32], "900 K": [0.3, 0.3, 0.3, 0.32]}, "overlap_of_these_bands_eV": 1.46}, "structure": {"cell": {"a": 3.867, "c": 30.38}, "sites": [["Ca", "6c", 0, 0, 0.0802], ["Si", "6c", 0, 0, 0.1824], ["Si", "6c", 0, 0, 0.3468]], "relaxed_in": "r²SCAN", "starting_structure": "a calculated one from the Materials Project"}, "ground_state": {"method": "r²SCAN", "program": "dft", "energy_above_hull_meV_per_atom": 0, "magnetic_order": "none"}, "notes_on_the_results": {"notes": ["The bands are r²SCAN's, corrected by a fit to HSE06's own levels at 78 k-points. Near the edges the fit misses a point that is left out of it by about 4 meV, on average.", "The bands have an overlap of 1.46 eV, against an overlap of 1.32 eV in r²SCAN with spin–orbit coupling. A narrow gap or an overlap can change much with the method, and these results with it.", "Within 0.3 eV of their top, the valence bands have maxima at a point near k = (0.03, 0.02, 0.01) (one valley). Here k is in the reciprocal axes of the conventional cell. Valleys with a barrier of under 15 meV between them count as one. Where two bands cross, the interpolation can make the crossing look like a valley.", "The sums count the calculated bands' states within 1.2 eV of the band edges, with BoltzTraP2's limit on the Fermi function's argument (fd._FD_XMAX) set to 60. For the second set, our script finds the mean squared velocity at each energy in bins of 0.005 meV, on up to eight randomly shifted k-meshes.", "BoltzTraP2 interpolated the bands from 3,365 k-points that symmetry leaves distinct, and misses further points in and around the overlap by about 2 meV. The crystal's lattice planes lie up to 10.1 Å apart, so each k-point near a band edge was put on a line of 12 across the zone, at right angles to those planes. As a check, the sums were repeated with lines of half as many, and with a Fourier series that is smoother from one line to the next, and on a coarser mesh of the interpolated bands, each time with other random shifts. That changes the given tables of Seebeck coefficients and conductivities by 3% or less, with a coefficient's size taken as at least 86 μV/K and at most 500. Any that it changes by over 5%, or doesn't give, is null, as is an axis's coefficient wherever its conductivity is. So is any mass or power factor that rests on one, or itself changes by over 10%, or whose best doping isn't settled.", "If the real crystal has a gap, even HSE06 may leave it too narrow or closed, since the structure was relaxed without one, which can move the bonds that set it.", "The undoped crystal's own electrons and holes change the coefficient by 10 μV/K or more up to 10²¹ per cm³ at 300 K, up to 10²¹ at 600 K and up to 10²¹ at 900 K, and the second set's often at heavier doping and lower temperature too. Those values, of which some even have their sign reversed, hang on the overlap, and on giving electrons and holes the same relaxation time.", "The undoped values hang on the overlap, and the coefficient above all on the assumption that electrons and holes have the same relaxation time.", "No doping that was calculated gives the coefficient the carriers' own sign, so they have no power factor."]}, "run_times": {"this_property": ["r²SCAN+SOC single point with band energies, 9 runs (6 atoms, 432 k-points): from 8 s (bands at 10 k-points) to 35 s (bands at 268 k-points) on 16 vCPUs (Intel Xeon), summing to 2.7 min.", "Gaussian-process model of a hybrid's correction to the bands, 4 runs: 1 s each on 4 vCPUs (AMD EPYC), summing to 4 s.", "HSE06+SOC single point with band energies, 3 runs (6 atoms, 64 k-points, light settings): from 69 s (bands at 20 k-points) to 3.0 min (bands at 28 k-points) on 16 vCPUs (Intel Xeon), summing to 6.0 min.", "r²SCAN+SOC single point with band energies, 11 runs (6 atoms, 432 k-points): from 13 s (bands at 230 k-points) to 35 s (bands at 231 k-points) on 16 vCPUs (Intel Xeon), summing to 4.6 min.", "BoltzTraP2, band interpolation and Boltzmann transport, 3 runs (6 atoms, 10 bands): from 3.0 min (2,644 irreducible k-points) to 4.3 min (3,365 irreducible k-points) on 16 vCPUs (AMD EPYC), summing to 11 min.", "BoltzTraP2, band interpolation and Boltzmann transport (6 atoms, 10 bands, 3,365 irreducible k-points): 2.5 min on 4 vCPUs (AMD EPYC).", "BoltzTraP2, band interpolation and search for valleys (6 atoms, 10 bands, 833 irreducible k-points): 49 s on 4 vCPUs (AMD EPYC).", "Together these used 6.7 vCPU-hours."]}}